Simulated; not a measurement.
{"step": "SiH2F* → SiH2* + F*", "face": "Ir(211)", "about": "Part of a network of reactions for the thermal atomic layer deposition of Ir on itself. The slab was cut from the crystal at rev-vdW-DF2's lattice (a = 3.859 Å), and is 8.5 Å thick, with its lowest 50% of atoms held. It has (111) terraces three atoms wide, between (100) steps. In rev-vdW-DF2's tests of this slab with Cl, CO and an adatom, a finer k-mesh than the energies' moved an energy of adsorption by up to 0.008 eV (0.4%), a wider cell (where the site was the same) by 0.009 eV (0.5%), and more held layers by 0.02 eV (1.2%), where the percentages are of those energies' mean size.", "method": "Plane-wave PAW DFT in our DFT code. rev-vdW-DF2 made the structures and vibrations, from starts that learned potentials proposed, and r²SCAN+rVV10, optB88-vdW and RPBE are single points on those structures. optB88-vdW is close kin to rev-vdW-DF2, so their agreement shows little, and RPBE has no dispersion, so it binds large fragments too weakly. A star marks what is adsorbed. Each fragment is alone in its cell on a clean face, where a film that grows is crowded and rough. Energies are electronic, with no zero-point energy unless they say so. The slab is Ir72, with its lowest 36 atoms held, in a cell of 1.09 nm² by 25 Å, with a dipole correction. Its k-mesh is 2×2 shifted for structures and 3×3 shifted for energies, which are extrapolated from a Gaussian smearing of 0.2 eV. Each energy had a search for lower electronic states. rev-vdW-DF2's also tested for a magnet, and the other methods have spin only where it found one. Wavenumbers are with the slab held still, so by the reduced mass the stretch of a bond to one of its atoms is too low, by up to about half where that atom is much the lighter. Reactants and products are each at their lowest found, and apart, from runs that aren't among those timed here. Atoms count as bonded within 1.22 times the sum of their covalent radii plus 0.1 Å, and hollows of different stacking aren't told apart.", "search": "The learned potential PET-MAD began 18 scans and 40 guesses with the bonds half made, and refined the lowest, which it also tried at 24 other places. Another learned potential climbed from 32 copies of the lowest tops. DFT tried 2 of the lowest paths, and a lower one may exist. Moves between sites and conformers are taken to be faster than the step. One calculator jumped between all these structures, which is the likely cause of any warning on its trajectory's energy.", "known_errors": ["Against 15 barriers of small molecules on Ru, Rh, Ir and NiAl, derived from measurements (three are those of functionals that match molecular beams, one of them RPBE), the mean absolute error was 0.41 eV (46% of the mean size) in rev-vdW-DF2, 0.50 (55%) in r²SCAN+rVV10, 0.35 (39%) in optB88-vdW and 0.16 (18%) in RPBE. On average rev-vdW-DF2 put the 7 from the gas 0.56 eV (77%) too low, the 5 splittings on the surface 0.29 eV (31%) too low and the 3 recombinations 0.28 eV (22%) too high. In rev-vdW-DF2, 29 differences between them of over 0.2 eV (0.87 on average) were 58% off, and 86% had the right sign. So rev-vdW-DF2 missed our pass mark (0.2 eV and 25%, with differences under 50% off and 85% right in sign). RPBE met it. Trends between faces are barely tested. No measured case had a halogen, a precursor or a large ligand, or was on Mo or a silicide.", "A random 162 steps were searched again on PET-MAD alone, about three times as hard and from another seed. In rev-vdW-DF2 its top was over 0.1 eV lower (about 14% of a typical barrier) in 24, and that much higher in 11. Only 10 of the lower ones were converged saddles that lead to the products, and those were at most 0.5 eV lower.", "As a test of the program alone, VASP made r²SCAN+rVV10 single points on the same structures for 1099 steps of smaller fragments without spin. Its barriers differed from our DFT code's by a mean 0.004 eV (0.6% of their mean size), and by at most 0.03."], "outcome": "The top is a saddle that was converged on DFT's forces, with a negative curvature along its mode. DFT relaxations from its two sides gave the structures before and after it. Those could stop at 0.05 eV/Å, so either may be a shelf and no true minimum.", "top_above_the_reactants_eV": {"rev-vdW-DF2": 0.84, "r²SCAN+rVV10": 0.86, "optB88-vdW": 0.89, "RPBE": 0.9, "range": "0.06 eV, 7% of their mean size (0.05 eV without RPBE)"}, "reaction_energy_eV": {"rev-vdW-DF2": 0.26, "r²SCAN+rVV10": 0.19, "optB88-vdW": 0.32, "RPBE": 0.35, "range": "0.16 eV, 57% of their mean size (0.13 eV without RPBE)", "signs": "agree"}, "rates": {"about": "By transition-state theory, at kT/h over the highest in free energy of the top and the two sides, with no tunnelling, diffusion or count of equivalent paths. Where two fragments meet, a constant is per site, and is to be multiplied by both coverages. The adsorbate's atoms vibrate harmonically on a rigid slab, with imaginary modes and those under 50 cm⁻¹ raised to that, which understates the entropy of what is loosely bound.", "°C": [200, 300, 400], "forward": {"rev-vdW-DF2_zero_point_change_to_the_top_eV": -0.04, "rev-vdW-DF2_prefactor_over_the_top_at_300_°C_per_s": "2.7e+12", "log10_rate_constant_per_s": {"rev-vdW-DF2": [3.9, 5.4, 6.5], "r²SCAN+rVV10": [3.7, 5.2, 6.3], "optB88-vdW": [3.4, 5.0, 6.1], "RPBE": [3.2, 4.8, 6.0], "range": [0.7, 0.6, 0.5], "range_without_RPBE": [0.5, 0.4, 0.4]}}, "backward": {"rev-vdW-DF2_zero_point_change_to_the_top_eV": 0.0, "rev-vdW-DF2_prefactor_over_the_top_at_300_°C_per_s": "6.2e+12", "log10_rate_constant_per_s": {"rev-vdW-DF2": [6.6, 7.7, 8.5], "r²SCAN+rVV10": [5.7, 6.9, 7.8], "optB88-vdW": [6.8, 7.8, 8.6], "RPBE": [6.9, 7.9, 8.7], "range": [1.2, 1.0, 0.9], "range_without_RPBE": [1.1, 0.9, 0.8]}}}, "in_rev-vdW-DF2": {"apart": {"SiH2F*": "Si to 1 Ir", "F*": "F to 2 Ir", "SiH2*": "Si to 2 Ir"}, "along_the_path": {"before": {"eV_against_the_top_on_the_structures_mesh": -0.84, "parting_F1–Si2_Å": 1.69, "bonded": "Si to 1 Ir"}, "top": {"eV_against_the_top_on_the_structures_mesh": 0.0, "parting_F1–Si2_Å": 2.42, "bonded": "F to 1 Ir; Si to 2 Ir"}, "after": {"eV_against_the_top_on_the_structures_mesh": -0.39, "parting_F1–Si2_Å": 3.19, "bonded": "F to 2 Ir; Si to 2 Ir"}}, "at_the_top": {"bonds_to_the_slab_Å": {"F1–Ir(s)": [2.07], "Si2–Ir(s)": [2.35, 2.45]}, "own_bonds_Å": {"Si2–H3": 1.49, "Si2–H4": 1.49}, "bader_charge_e": 0.22, "bader_charges_e": {"F1": -0.62, "Si2": 2.07, "H3": -0.63, "H4": -0.61}, "work_function_eV": {"clean": 5.53, "with_it": 5.62}, "d_band_centre_of_the_bonded_atoms_when_clean_eV": -1.9, "largest_move_of_a_slab_atom_Å": 0.1, "wavenumbers_cm-1": "191i 67 73 168 349 413 457 470 646 912 2131 2152", "structure_Å": "F1 0.00 0.00 1.96; Si2 2.21 -0.97 1.77; H3 2.98 0.30 1.98; H4 1.84 -1.57 3.08; Ir(s) 0.45 -0.73 0.08; Ir(s) 2.54 -2.51 0.03"}}, "doubts": ["Some of these results are doubtful; see the notes after them."], "notes_on_the_results": {"doubts": ["SiH2F* has a pose 0.61 eV lower in rev-vdW-DF2 that counts as broken, though its Si–H distance is only 2.14 Å, so its energy depends on where a bond is taken to end."]}, "run_times": ["a search for a fragment's poses with the learned potential PET-MAD (76 atoms): 305 s on 16 vCPUs (Intel Xeon).", "a search for a step's saddles with the learned potential PET-MAD (76 atoms): 1,381 s on 16 vCPUs (Intel Xeon).", "rev-vdW-DF2 search for a saddle and its ends in our DFT code, with the learned potential PET-MAD choosing the steps, 2 runs (76 atoms): 403 to 420 s each on 16 vCPUs (AMD EPYC).", "rev-vdW-DF2 relaxation of a slab in our DFT code (72 atoms): 37 s on 16 vCPUs (AMD EPYC).", "rev-vdW-DF2 single point on a slab in our DFT code, with a search for lower electronic states, 3 runs (72 to 76 atoms): 23 to 920 s each on 16 vCPUs (AMD EPYC, Intel Xeon).", "r²SCAN+rVV10 single point on a slab in our DFT code, with a search for lower electronic states, 2 runs (72 to 76 atoms): 120 to 177 s each on 16 vCPUs (AMD EPYC).", "optB88-vdW single point on a slab in our DFT code, with a search for lower electronic states, 2 runs (72 to 76 atoms): 48 to 120 s each on 16 vCPUs (AMD EPYC, Intel Xeon).", "RPBE single point on a slab in our DFT code, with a search for lower electronic states, 2 runs (72 to 76 atoms): 37 to 78 s each on 16 vCPUs (AMD EPYC).", "searches for saddles and their ends with a learned potential, and not DFT (76 atoms): 15 s on one shared H100.", "rev-vdW-DF2 force constants of an adsorbate by finite differences in our DFT code (76 atoms): 405 s on 16 vCPUs (AMD EPYC)."]}